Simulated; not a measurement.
{"formula": "Ca2NiAsN", "space_group": "P4/mmm", "property": "orbital make-up of the electronic states", "method": {"name": "r²SCAN, with Löwdin's projections of the states", "program": "our DFT code", "known_error": "In our tests on 61 crystals, our DFT code and VASP agreed within 0.05 eV on a centre and 1 point on a share nine times in ten, but another choice of orbitals often changes a share by 10 to 60% of itself, and typically moves a centre by 0.1 eV, or by 0.3 for an early metal's d and 0.7 for a metal's p."}, "notes": ["Our DFT code projects the states on free atoms' orbitals, made orthogonal by Löwdin's method, and our own script averages over energy, so counts and shares are approximate.", "A shell's centre is the mean energy of the middle 80% of its filled states, over all its element's atoms, and its marks are the means around their 10% and 90% points. Its count includes its share of the bonds, so a formally empty shell has one too.", "What a shell has below the lowest energy that is counted, as in the 2s bands of N, O and F, is left out, so its count can be short.", "Energies are from the Fermi level, and states are counted down to −12 eV, or −17 for As 4s. A shell may have gaps between its marks, so its centre is a mean and needn't be a level. Weight in a distant band can pull a mark far out, and the centre too.", "Densities of states are of both spins, and are converged to about 5%, except beside narrow peaks and in dips. Those at the Fermi level are averaged over about 0.1 eV, so beside a steep edge they take in its tail.", "The rest of the states lies in shells that aren't named, such as most elements' outer s, or in no orbital, as between the atoms. Most metals' empty p shells aren't projected on, so their neighbours' counts and shares take in part of that weight.", "The empty d shell of Ca is projected on for the shares, and not for the counts.", "The d shell of Ca is wide enough to take in part of the neighbours' states, so its weight at the Fermi level can be too high."], "caution": "The crystal's structure or ground state is in some doubt; see the notes after the results.", "values": {"filled_shells": {"Ni 3d": {"electrons_per_atom": 8.6, "centre_eV": -2.07, "lower_mark_eV": -4.7, "upper_mark_eV": -0.8}, "As 4s": {"electrons_per_atom": 1.8, "centre_eV": -10.22, "lower_mark_eV": -10.7, "upper_mark_eV": -8.6}, "As 4p": {"electrons_per_atom": 4.6, "centre_eV": -2.06, "lower_mark_eV": -3.5, "upper_mark_eV": -0.6}, "N 2p": {"electrons_per_atom": 4.5, "centre_eV": -4.11, "lower_mark_eV": -6.0, "upper_mark_eV": -1.2}}, "states_at_the_fermi_level_per_eV_per_atom": 0.4, "mean_states_per_eV_per_atom_in_ranges_from_the_fermi_level": {"−1.5 to 0 eV": 0.65, "−0.3 to 0 eV": 0.44, "0 to 0.3 eV": 0.4, "0 to 1.5 eV": 0.27}, "shares_at_the_fermi_level_percent": {"Ni 3d": 38, "As 4p": 25, "N 2p": 21, "Ca 3d": 11, "As 4s": 1, "the rest": 4}, "states_at_the_fermi_level_per_eV_per_atom_of_its_element": {"Ca 3d": 0.11, "Ni 3d": 0.78, "As 4s": 0.011, "As 4p": 0.5, "N 2p": 0.42}}, "structure": {"cell": {"a": 5.108, "c": 3.487}, "sites": [["Ca", "2e", 0, 0.5, 0.5], ["Ni", "1a", 0, 0, 0], ["As", "1c", 0.5, 0.5, 0], ["N", "1b", 0, 0, 0.5]], "relaxed_in": "r²SCAN", "starting_structure": "a calculated one from the Alexandria database"}, "ground_state": {"method": "r²SCAN", "program": "our DFT code", "energy_above_hull_meV_per_atom": 73, "magnetic_order": "ferromagnetic", "kind_of_order_is_decided_in_this_method": false}, "notes_on_the_results": {"notes": ["Within 1.5 eV of the Fermi level the density of states, per eV and atom and averaged over about 0.1 eV, is highest (0.99) at the lower end of that range. Within 1.5 eV of the Fermi level it is lowest (0.021) at +1.35 eV.", "The remaining notes are on the crystal's structure and ground state.", "DFT often gives a metal weak moments that the real one lacks, so this one's may not be real."]}, "run_times": {"this_property": ["Our DFT code, r²SCAN single point with density of states, 8 runs (5 atoms, 3,211-point k-mesh for the density of states, spin-polarised): from 29 s (490 k-points) to 2.1 min (1,815 k-points) on 16 vCPUs, summing to 8.7 min.", "Of these, the runs added for the analysis of the shells (methods run: r²SCAN) used 67 vCPU-minutes.", "Of these, the runs added for the analysis of the Fermi level (methods run: r²SCAN) used 71 vCPU-minutes.", "A calculation may also rest on runs that weren't added for it."]}}